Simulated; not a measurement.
{"formula": "Mn4FeC2", "space_group": "C2", "property": "magnetic moments under pressure", "method": {"name": "r²SCAN, from cells of slightly less and more volume with the shape and atoms relaxed, at 0 K", "program": "dft", "known_error": "In our tests of r²SCAN on three strongly magnetic metals, the net moment's fall with pressure was within 12% of the measured one in two of them, but three times too small in YFe₂, and in 29 crystals whose d ln m/d ln V was 1 or more, another meta-GGA found no magnetic order in half, and typically differed by a factor of two in the rest."}, "notes": ["r²SCAN can give V, Cr or Mn moments that are too large, or that the real metal lacks, and may then make it far too soft. In one test, on ten metals in which a third or more of the atoms were of those elements and had at least 1 μB, three bulk moduli were 24 to 43% below the measured ones, and the rest within 18%.", "The remaining notes are on the crystal's structure and ground state.", "r²SCAN puts the magnetic metals Cr, Fe and Co too low in energy beside many of their compounds, so one that has been made can seem unstable, most of all where that element is among its competing phases.", "r²SCAN can give a metal moments that are too large, or that the real one lacks, and can choose the wrong order.", "r²SCAN's large moments on Mn made several metals' volumes over 5% too large in our tests."], "caution": "The crystal's structure or ground state is in some doubt; see the notes after the results.", "values": {"log_moment_slope_with_log_volume": 1.28, "hydrostatic_bulk_modulus_GPa": 130}, "structure": {"cell": {"a": 11.81, "b": 4.65, "c": 5.242, "beta": 97.12}, "sites": [["Mn", "2a", 0, 0, 0], ["Mn", "2b", 0, 0.1787, 0.5], ["Mn", "4c", 0.0996, 0.6738, 0.6676], ["Mn", "4c", 0.1026, 0.4977, 0.165], ["Mn", "4c", 0.2115, 0.1665, 0.5623], ["Fe", "4c", 0.2161, 0.9933, 0.0649], ["C", "4c", 0.1122, 0.2642, 0.8348], ["C", "4c", 0.1135, 0.8969, 0.3338]], "relaxed_in": "r²SCAN", "starting_structure": "a calculated one from the Materials Project"}, "ground_state": {"method": "r²SCAN", "program": "dft", "energy_above_hull_meV_per_atom": 104, "magnetic_order": "ferrimagnetic"}, "notes_on_the_results": {"notes": ["With 2% less and more volume (steps of 0.02 in ln V), and the shape and atoms relaxed, in the same magnetic order, the pressure changes by +2.71 and −2.50 GPa, which is a bulk modulus of 130 GPa. Each 1% of volume changes a by 0.38%, b by 0.35% and c by 0.26%, and the angles too.", "The integral of the spin density's size, which is 2.21 μB per atom, changes by −2.64% when squeezed and by +2.48% when stretched, so d ln m/d ln V is 1.28. The net moment changes by +0.051 and −0.043 μB per formula unit.", "The remaining notes are on the crystal's structure and ground state.", "A non-collinear magnetic order, of which none was calculated, is likely to be lower."]}, "run_times": {"this_property": ["r²SCAN relaxation in a fixed cell, 7 runs (14 atoms, 720 k-points, spin-polarised): from 78 s (4 steps) to 5.5 min (5 steps) on 16 vCPUs, summing to 21 min."]}}